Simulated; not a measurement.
{"formula": "Nb2MoO8", "space_group": "P1", "property": "refractive index and optical absorption", "method": {"name": "r²SCAN by independent particles, moved to HSE06's gap, without excitons, local fields, phonons or spin–orbit coupling", "program": "dft", "known_error": "In our tests on 54 crystals with direct gaps over 1.2 eV, it missed the refractive index measured below the gap by 3% on average, while Abbe numbers were about a quarter too high, and absorption near the edge was often only half the measured."}, "notes": ["The onsets share the error of HSE06's gap. In our tests on 25 oxides of early transition metals to which it gave 2 to 4 eV, HSE06 missed the measured gap, mostly an edge of absorption, by 0.4 eV on average, and was usually too wide.", "Coordinates of k are in the reciprocal axes of the conventional cell.", "The remaining notes are on the crystal's structure and ground state.", "The gap in r²SCAN is typically 20 to 30% too narrow, by our tests."], "structure": {"cell": {"a": 3.854, "b": 3.982, "c": 10.274, "alpha": 89.59, "beta": 79.19, "gamma": 89.85}, "sites": [["Nb", "1a", 0, 0, 0], ["Nb", "1a", 0.3686, 0.1323, 0.2626], ["Mo", "1a", 0.2764, 0.1533, 0.6317], ["O", "1a", 0.1059, 0.0658, 0.8136], ["O", "1a", 0.2379, 0.5829, 0.6316], ["O", "1a", 0.2877, 0.0743, 0.4493], ["O", "1a", 0.3682, 0.5785, 0.2604], ["O", "1a", 0.4761, 0.0607, 0.0486], ["O", "1a", 0.7226, 0.0939, 0.6315], ["O", "1a", 0.8936, 0.0721, 0.2135], ["O", "1a", 0.9983, 0.5542, 0.0013]], "relaxed_in": "r²SCAN", "starting_structure": "a calculated one from the Alexandria database"}, "values": {"refractive_index_at_long_wavelengths": 2.19, "electronic_permittivity": 4.8, "refractive_index_at_589_nm": 2.27, "refractive_index_at_589_nm_by_polarisation": {"at 21° from a": 2.19, "at 33° from c": 2.27, "at 30° from b": 2.34}, "birefringence_at_long_wavelengths": 0.136, "birefringence_at_589_nm": 0.152, "abbe_number": 20, "onset_of_direct_absorption_at_1_per_μm_eV": 4.14, "onset_above_band_gap_eV": 0.85, "onset_of_direct_absorption_at_10_per_μm_eV": 4.57, "direct_absorption_at_589_nm_per_μm": 0, "efficiency_of_an_ideal_solar_cell_0.5_μm_thick_by_direct_absorption_percent": 0.0}, "ground_state": {"method": "r²SCAN", "program": "dft", "energy_above_hull_meV_per_atom": 14, "magnetic_order": "none"}, "notes_on_the_results": {"notes": ["Every transition is moved up by 0.98 eV, which makes the least direct gap 3.80 eV, as in HSE06. The band gap in HSE06 is 3.30 eV, and without phonons nothing is absorbed between the two.", "The transition across r²SCAN's least direct gap, at the zone-boundary point k = (0, 0.5, 0.5), is weak: its Kane energy 2|p|²/m is 0.02 eV, as a mean over polarisations. No transition at that point up to 3.0 eV higher has a mean Kane energy of 1 eV.", "Direct absorption that is under 1 per μm, but can still matter in a thick piece, begins at the least direct gap of 3.80 eV.", "Some polarisation reaches 1 per μm at 4.12 eV, and at 4.38 eV all of them do, a spread of 0.25 eV.", "Up to 11 eV, the mean ε₂, smoothed, has peaks of 8.7 at 5.8 eV and 5.0 at 9.6 eV."]}, "run_times": {"this_property": ["HSE06 single point with band energies (11 atoms, 60 k-points, bands at 4 k-points): 67 s on 16 vCPUs (Intel Xeon).", "r²SCAN single point with independent-particle optics, 2 runs (11 atoms, 120 k-points): 29 s (1 k-point for the optics, 33 empty bands) and 4.1 min (49 empty bands) on 4 vCPUs (AMD EPYC).", "Together these used 36 vCPU-minutes."]}}